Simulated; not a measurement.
{"formula": "Tl3BiNp2S6", "space_group": "C2/m", "property": "band gap", "method": {"name": "HSE06, without phonons or spin–orbit coupling", "program": "dft", "known_error": "We have no test on such magnets, and in our tests on four magnetic dioxides of actinides HSE06 missed the measured gap by 0.3 eV on average."}, "notes": ["Whether the gap is direct is judged in the zone of the magnetic cell, which is twice as large as the crystal's primitive cell and folds its bands.", "Spin–orbit coupling, which is left out, may narrow or close this gap.", "In our tests on 266 insulators with bismuth, it took 0.45 eV off the gap in the median, and up to 1.7.", "HSE06 with spin–orbit coupling isn't set up here for magnets.", "The remaining notes are on the crystal's structure and ground state.", "A partly filled 5f shell has several states in r²SCAN, and a calculation can end in one that is up to 0.1 eV per atom above the lowest, with another gap and another ranking of the magnetic orders.", "The ground state's moments on neptunium are the spins alone, without the orbital moments that spin–orbit coupling brings. The real moments on neptunium, and their order, may be quite different, or they may vanish.", "r²SCAN puts the filled 5f levels of neptunium too high and the empty ones too low, so the real gap may be much wider than r²SCAN's.", "The ground state's two gaps alone don't show whether spin–orbit coupling has inverted the bands.", "r²SCAN+rVV10 can choose the wrong magnetic order, or give one to a crystal that really has none."], "caution": "Some of these results are doubtful; see the notes after them.", "structure": {"cell": {"a": 7.108, "b": 12.367, "c": 7.778, "beta": 107.93}, "sites": [["Tl", "2a", 0, 0, 0], ["Tl", "4g", 0, 0.3329, 0], ["Bi", "2d", 0, 0.5, 0.5], ["Np", "4h", 0, 0.1658, 0.5], ["S", "4i", 0.2333, 0, 0.7066], ["S", "8j", 0.2363, 0.332, 0.7065]], "relaxed_in": "r²SCAN+rVV10", "starting_structure": "a calculated one from the Alexandria database"}, "values": {"band_gap_eV": 1.42, "gap_type": "direct", "least_direct_gap_eV": 1.42, "band_gap_with_spin_orbit_eV": null}, "ground_state": {"method": "r²SCAN+rVV10", "program": "dft", "energy_above_hull_meV_per_atom": 24, "band_gap_eV": 0.47, "band_gap_with_spin_orbit_eV": 0.07, "magnetic_order": "antiferromagnetic"}, "notes_on_the_results": {"notes": ["HSE06's state is the lower of two that were found with the d or f orbitals filled differently, by 15 meV per atom.", "The remaining notes are on the crystal's structure and ground state.", "A run with spin–orbit coupling can settle in several states, so it was started both afresh and from the saved density of a run without the coupling. The start from the density gives the values with the coupling, since it ended 141 meV per Np atom below the fresh start, which had no gap, or one under 0.05 eV. These starts can't rule out a still lower state. Each run that read the density was on the DFT code, and its time includes a repeat of the run that saved it."]}, "run_times": {"this_property": ["HSE06 single point with band energies, 2 runs (24 atoms, 12 k-points, bands at 3 k-points, spin-polarised): 12 to 19 min each on 32 vCPUs (Intel Xeon).", "PBEsol+U single point, 2 runs (24 atoms, 4 k-points, spin-polarised): 35 to 73 s each on 4 vCPUs (Intel Xeon).", "PBEsol+U single point (24 atoms, 4 k-points, spin-polarised): 1.8 min on 16 vCPUs (Intel Xeon).", "PBEsol+U search for the lowest filling of the orbitals (24 atoms, 4 k-points, spin-polarised, light settings): 21 min on 4 vCPUs (Intel Xeon).", "Together these used 18 vCPU-hours."]}}